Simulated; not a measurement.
{"material": "Ti(0001) on Ti-ended Ti₂AlN(0001) (211 MAX structure)", "family": "metal films on ceramics with which they would react", "design": {"metal": "Ti(0001)", "substrate": "Ti2AlN(0001):Ti"}, "interface": "Ti(0001) on Ti-ended Ti₂AlN(0001) (211 MAX structure)", "metal_structure": "hcp", "model": "A clean film on a clean face, at 0 K. It is strained to a common cell with at least six of its atoms to a layer, and never to a smaller one or a multiple of that, even where the two lattices match, so it usually meets the face at many different sites. The work of adhesion is the work to part them, or twice the metal's surface energy if that is less. The contact angle follows from it by the Young–Dupré equation.", "method": "r²SCAN+rVV10 with PAW at 450 eV, in the DFT code. The learned potential PET-MAD searched for the face's reconstruction and the film's placing, and DFT relaxed the lowest that it found, with the ceramic's lower half held and the film's outer layers rigid. There is no dipole correction. Each material's crystal and surface energy, and an insulator's band edges, were calculated once beforehand, and aren't among this design's timed runs.", "check_against_measurements": {"summary": "This method failed its check. On 45 pairs that would react, changes in the work of adhesion were 1.3 J/m² from those of liquid drops, mostly read at second hand, where 0.45 was allowed and predicting none gives 0.94. Under half of the large changes had the right sign. The drops' works were divided by 0.78, for temperature. A real drop lies on the products of its reaction, while this film lies on the unreacted crystal. The angle was not scored, and the height and any barrier are unchecked.", "properties": {}}, "warnings": ["This face's ending names its highest atoms, or an ionic crystal's highest cation, which needn't make up its whole outer plane."], "work_of_adhesion_J_per_m2": 4.61, "work_to_part_J_per_m2": 4.61, "work_to_part_before_sides_relax_J_per_m2": 4.72, "work_to_part_by_PET_MAD_J_per_m2": 4.41, "given_back_as_sides_relax_J_per_m2": {"film": 0.08, "ceramic": 0.03}, "contact_angle_degrees": 24, "metal_surface_energy_J_per_m2": 2.4, "ceramic_surface_energy_mean_of_both_faces_J_per_m2": 2.55, "first_layer_above_highest_ceramic_atom_angstrom": 2.45, "first_layer_to_nearest_ceramic_atom": {"Ti–Al": {"least_angstrom": 7.11, "mean_angstrom": 7.13, "film_atoms": 7, "film_atoms_near_the_least": 7, "near_means_within_angstrom": 0.35}, "Ti–Ti": {"least_angstrom": 2.59, "mean_angstrom": 2.73, "film_atoms": 7, "film_atoms_near_the_least": 7, "near_means_within_angstrom": 0.35}, "Ti–N": {"least_angstrom": 3.64, "mean_angstrom": 3.8, "film_atoms": 7, "film_atoms_near_the_least": 7, "near_means_within_angstrom": 0.35}}, "in_the_top_angstrom_of_a_cell_of_the_bare_face": "1 Ti", "area_angstrom2": 53.5, "film_principal_strains": [0.0146, 0.0146], "angle_as_laid_between_film_shortest_in_plane_bond_and_face_shortest_repeat_degrees": 21.8, "k_mesh": [4, 4, 1], "crystals": ["Ti₂AlN is indexed in P63/mmc, with a = 2.971 Å, c = 13.601 Å, as DFT relaxed it. It started from the Materials Project's entry mp-4978, which PET-MAD relaxed first."], "structure_relaxed_by_PET_MAD": {"cell_angstrom": [[-5.942, -5.146, 0.0], [1.485, -7.719, 0.0], [0.0, 0.0, 31.809]], "elements": ["Al", "Al", "Al", "Al", "Al", "Al", "Al", "Ti", "Ti", "Ti", "Ti", "Ti", "Ti", "Ti", "N", "N", "N", "N", "N", "N", "N", "Ti", "Ti", "Ti", "Ti", "Ti", "Ti", "Ti", "Al", "Al", "Al", "Al", "Al", "Al", "Al", "Ti", "Ti", "Ti", "Ti", "Ti", "Ti", "Ti", "N", "N", "N", "N", "N", "N", "N", "Ti", "Ti", "Ti", "Ti", "Ti", "Ti", "Ti", "Ti", "Ti", "Ti", "Ti", "Ti", "Ti", "Ti", "Ti", "Ti", "Ti", "Ti", "Ti", "Ti", "Ti", "Ti", "Ti", "Ti", "Ti", "Ti", "Ti", "Ti", "Ti", "Ti", "Ti", "Ti", "Ti", "Ti", "Ti"], "positions_angstrom": [[-2.971, -8.576, 5.5], [-4.456, -6.004, 5.5], [-1.485, -6.004, 5.5], [-2.971, -3.431, 5.5], [0.0, -3.431, 5.5], [0.0, -8.576, 5.5], [-4.456, -11.149, 5.5], [-1.485, -9.434, 7.725], [-2.971, -6.861, 7.725], [0.0, -6.861, 7.725], [-1.485, -4.288, 7.725], [-4.456, -9.434, 7.725], [0.0, -1.715, 7.725], [-4.456, -4.288, 7.725], [-2.971, -10.292, 8.906], [-4.456, -7.719, 8.906], [-1.485, -7.719, 8.906], [-2.971, -5.146, 8.906], [0.0, -5.146, 8.906], [-1.485, -2.573, 8.906], [0.0, -0.0, 8.906], [-2.971, -8.576, 10.068], [-4.456, -6.003, 10.068], [-1.485, -6.003, 10.068], [-2.971, -3.43, 10.068], [0.0, -3.43, 10.068], [0.0, -8.576, 10.068], [-4.456, -11.149, 10.068], [-1.48, -9.433, 12.296], [-2.969, -6.852, 12.296], [0.0, -6.857, 12.299], [-1.486, -4.287, 12.295], [-4.458, -9.434, 12.295], [0.0, -1.711, 12.297], [-4.456, -4.285, 12.296], [-2.967, -8.575, 14.528], [-4.455, -5.994, 14.536], [-1.487, -6.002, 14.541], [-2.966, -3.433, 14.536], [-0.001, -3.434, 14.532], [0.007, -8.576, 14.537], [-4.459, -11.152, 14.537], [-2.961, -10.276, 15.678], [-4.456, -7.726, 15.669], [-1.497, -7.711, 15.691], [-2.98, -5.14, 15.715], [0.003, -5.152, 15.702], [-1.478, -2.576, 15.702], [0.003, 0.003, 15.714], [-1.453, -9.408, 16.839], [-3.016, -6.862, 16.852], [-0.015, -6.888, 16.868], [-1.475, -4.302, 16.826], [-4.445, -9.448, 16.853], [0.022, -1.725, 16.849], [-4.469, -4.24, 16.841], [-6.319, -19.85, 19.364], [-6.062, -16.824, 19.435], [-5.658, -13.898, 19.27], [-3.627, -18.698, 19.341], [-3.27, -15.765, 19.331], [-8.785, -18.15, 19.346], [-6.972, -22.814, 19.346], [-5.802, -21.456, 21.62], [-5.37, -18.472, 21.622], [-4.953, -15.516, 21.616], [-4.539, -12.614, 21.608], [-2.632, -17.364, 21.647], [-8.108, -19.605, 21.628], [-7.751, -16.661, 21.615], [-6.438, -19.828, 23.996], [-6.014, -16.887, 23.996], [-5.589, -13.947, 23.996], [-3.679, -18.725, 23.996], [-3.255, -15.785, 23.996], [-8.772, -17.99, 23.996], [-6.862, -22.768, 23.996], [-5.801, -21.421, 26.309], [-5.377, -18.48, 26.309], [-4.953, -15.54, 26.309], [-4.528, -12.599, 26.309], [-2.618, -17.378, 26.309], [-8.136, -19.583, 26.309], [-7.711, -16.642, 26.309]]}, "structure_relaxed_by_DFT": {"cell_angstrom": [[-5.942, -5.146, 0.0], [1.485, -7.719, 0.0], [0.0, 0.0, 31.809]], "elements": ["Al", "Al", "Al", "Al", "Al", "Al", "Al", "Ti", "Ti", "Ti", "Ti", "Ti", "Ti", "Ti", "N", "N", "N", "N", "N", "N", "N", "Ti", "Ti", "Ti", "Ti", "Ti", "Ti", "Ti", "Al", "Al", "Al", "Al", "Al", "Al", "Al", "Ti", "Ti", "Ti", "Ti", "Ti", "Ti", "Ti", "N", "N", "N", "N", "N", "N", "N", "Ti", "Ti", "Ti", "Ti", "Ti", "Ti", "Ti", "Ti", "Ti", "Ti", "Ti", "Ti", "Ti", "Ti", "Ti", "Ti", "Ti", "Ti", "Ti", "Ti", "Ti", "Ti", "Ti", "Ti", "Ti", "Ti", "Ti", "Ti", "Ti", "Ti", "Ti", "Ti", "Ti", "Ti", "Ti"], "positions_angstrom": [[-2.971, -8.576, 5.5], [-4.456, -6.004, 5.5], [-1.485, -6.004, 5.5], [-2.971, -3.431, 5.5], [0.0, -3.431, 5.5], [0.0, -8.576, 5.5], [-4.456, -11.149, 5.5], [-1.485, -9.434, 7.725], [-2.971, -6.861, 7.725], [0.0, -6.861, 7.725], [-1.485, -4.288, 7.725], [-4.456, -9.434, 7.725], [0.0, -1.715, 7.725], [-4.456, -4.288, 7.725], [-2.971, -10.292, 8.906], [-4.456, -7.719, 8.906], [-1.485, -7.719, 8.906], [-2.971, -5.146, 8.906], [0.0, -5.146, 8.906], [-1.485, -2.573, 8.906], [0.0, -0.0, 8.906], [-2.971, -8.576, 10.068], [-4.456, -6.003, 10.068], [-1.485, -6.003, 10.068], [-2.971, -3.43, 10.068], [0.0, -3.43, 10.068], [0.0, -8.576, 10.068], [-4.456, -11.149, 10.068], [-1.481, -9.434, 12.3], [-2.967, -6.86, 12.3], [-0.001, -6.861, 12.302], [-1.485, -4.291, 12.301], [-4.452, -9.436, 12.298], [0.004, -1.712, 12.3], [-4.456, -4.286, 12.3], [-2.964, -8.58, 14.544], [-4.445, -5.995, 14.543], [-1.487, -6.005, 14.547], [-2.966, -3.433, 14.541], [0.004, -3.433, 14.537], [0.007, -8.578, 14.535], [-4.457, -11.147, 14.544], [-2.956, -10.28, 15.697], [-4.452, -7.725, 15.679], [-1.486, -7.713, 15.701], [-2.978, -5.141, 15.719], [0.006, -5.16, 15.704], [-1.473, -2.574, 15.696], [0.005, 0.0, 15.7], [-1.44, -9.409, 16.866], [-3.0, -6.86, 16.873], [0.003, -6.892, 16.89], [-1.473, -4.296, 16.84], [-4.451, -9.448, 16.869], [0.014, -1.719, 16.861], [-4.471, -4.253, 16.872], [-6.343, -19.814, 19.356], [-6.032, -16.83, 19.407], [-5.659, -13.88, 19.27], [-3.631, -18.686, 19.336], [-3.25, -15.741, 19.295], [-8.796, -18.09, 19.369], [-6.952, -22.784, 19.328], [-5.804, -21.431, 21.572], [-5.361, -18.481, 21.572], [-4.952, -15.512, 21.565], [-4.539, -12.616, 21.558], [-2.627, -17.362, 21.598], [-8.129, -19.589, 21.584], [-7.746, -16.646, 21.567], [-6.445, -19.834, 23.92], [-6.02, -16.893, 23.92], [-5.596, -13.953, 23.92], [-3.686, -18.731, 23.92], [-3.262, -15.79, 23.92], [-8.779, -17.996, 23.92], [-6.869, -22.774, 23.92], [-5.808, -21.426, 26.233], [-5.384, -18.486, 26.233], [-4.959, -15.545, 26.233], [-4.535, -12.605, 26.233], [-2.625, -17.383, 26.233], [-8.142, -19.588, 26.233], [-7.718, -16.648, 26.233]]}, "notes_on_the_results": {"warnings": ["By PET-MAD's energies of known phases, these two would react, by 0.07 eV an atom. This is their contact before any new phase has grown."]}, "run_times": ["search of a film's placings with PET-MAD (84 atoms): 32 s on 16 vCPUs (Intel Xeon).", "r²SCAN+rVV10 relaxation of a slab, 5 runs (28 to 84 atoms): 69 to 185 s each on 16 vCPUs (AMD EPYC, Intel Xeon)."]}